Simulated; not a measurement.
{"material": "monolayer SnSe on Cu(110)", "family": "contacts to monolayer semiconductors", "design": {"channel": "SnSe", "contact": "Cu", "face": "(110)"}, "system": "monolayer SnSe on Cu(110)", "channel": "SnSe", "contact": "Cu", "contact_structure": "fcc", "contact_face": "(110)", "method": "One unstrained sheet on a slab of the contact, relaxed in r²SCAN+rVV10 by our DFT code, with 0.1 eV of Gaussian smearing, from a structure that the learned potential PET-MAD had chosen and relaxed. The free sheet's HSE06 band edges, with spin–orbit shifts from r²SCAN in VASP, are placed by the electrostatic potential at the sheet's innermost atoms. The values are the cells' weighted mean.", "check_against_measurements": {"summary": "Against published spectra of 18 monolayers on clean conductors (such as those of Bruix et al.), hole barriers were 0.20 eV off (root mean square, and 0.64 at worst), and the change from one channel to another 0.13 eV off, while three monolayer transistors' electron barriers (Xing et al. and Liu et al.) were 0.16 to 0.63 eV under the calculated ones. The change from one contact to another is much less sure: in those spectra it was 0.23 eV off, no better than predicting no change (0.20), and in devices, mostly of thicker flakes that were calculated as one sheet, it was 0.34 eV off against 0.42, a gain that rests on one laboratory's series, with only 5 of 14 large calculated changes measured at half their size or more. One more measured contact gave no result, as its relaxation didn't settle. A later comparison, with one spectrum each of MoSSe, WSSe, PtTe₂, phosphorene, arsenene and PbI₂ (such as that of Sakano et al.), was worse: their hole barriers were 0.38 eV off (0.73 for phosphorene), and a change of channel 0.41 eV, against 0.73 for predicting none. Beyond those, only the dichalcogenides of Mo and W, PtSe₂, InSe and GaSe were compared. The other properties, the metallic compounds and most of the other contacts weren't.", "properties": {"electron barrier": {"bar": "missed, with an error of 0.23 eV in a change of contact in spectra, against 0.20 for predicting no change, though it met the bar in devices and, over all the spectra, for a change of channel", "least_change_taken_as_resolved": "0.45 eV"}, "hole barrier": {"bar": "missed, with an error of 0.23 eV in a change of contact in spectra, against 0.20 for predicting no change, though it met the bar in devices and, over all the spectra, for a change of channel", "least_change_taken_as_resolved": "0.45 eV"}}, "failed": {"a barrier's change between two contacts, against spectra": "an error in a change of 0.23 eV, against a bar of 0.40 and 0.20 for predicting no change, though it beat that against devices"}}, "limits": "This is an ideal, clean and static contact to an undoped sheet, unlike a metal that is evaporated straight onto one. The free sheet's edges are moved rigidly, which leaves out the contact's screening of the gap and the mixing of their states. Barriers read from transistors can be far lower. Only pure Fe, Co and Ni have spin, and no charge density wave is looked for. The sheet can shift one thin slab's work function by up to about 0.3 eV.", "caution": "Some of these results are doubtful; see the notes after them.", "definitions": "The electron barrier is the sheet's conduction edge less the Fermi level, and the hole barrier the Fermi level less its valence edge. The spacing is between the two facing planes of atoms. The work of separation parts the two without letting either relax.", "free_sheet": {"structure": "puckered", "lattice_A": [4.163, 4.5], "ionisation_energy_eV": 4.752, "electron_affinity_eV": 3.206}, "values": {"electron_barrier_eV": 0.523, "hole_barrier_eV": 1.022, "work_function_of_slab_underside_eV": 4.464, "vacuum_level_change_on_adding_sheet_eV": -0.434, "rigid_work_of_separation_J_per_m2": 1.475, "spacing_between_outer_planes_A": 1.955}, "cells": [{"contact_thickness": "7 planes", "contact_strains": [0.0319, 0.0125], "area_A2": 56.21, "weight": 0.5, "values": {"electron_barrier_eV": 0.544, "hole_barrier_eV": 1.001, "work_function_of_slab_underside_eV": 4.532, "vacuum_level_change_on_adding_sheet_eV": -0.478, "rigid_work_of_separation_J_per_m2": 1.466, "spacing_between_outer_planes_A": 1.949}, "largest_force_eV_per_A": 0.029, "structure_from_learned_potential": {"cell_A": [[0.0, 4.5, 0.0], [-12.489, 0.0, 0.0], [0.0, 0.0, 26.433]], "symbols": ["Sn", "Sn", "Se", "Se", "Sn", "Sn", "Se", "Se", "Sn", "Sn", "Se", "Se", "Cu", "Cu", "Cu", "Cu", "Cu", "Cu", "Cu", "Cu", "Cu", "Cu", "Cu", "Cu", "Cu", "Cu", "Cu", "Cu", "Cu", "Cu", "Cu", "Cu", "Cu", "Cu", "Cu", "Cu", "Cu", "Cu", "Cu", "Cu", "Cu", "Cu", "Cu", "Cu", "Cu", "Cu", "Cu", "Cu", "Cu", "Cu", "Cu", "Cu", "Cu", "Cu"], "positions_A": [[-13.523, 1.933, 16.251], [-11.592, 4.354, 19.385], [-13.58, 2.485, 19.041], [-11.352, 4.655, 16.604], [-9.418, 2.33, 16.583], [-7.197, 4.361, 19.433], [-9.408, 2.536, 19.265], [-7.439, 4.789, 16.696], [-5.615, 2.426, 16.036], [-3.213, 4.332, 19.1], [-5.245, 2.475, 18.98], [-3.105, 4.567, 16.315], [-2.159, 3.192, 14.313], [0.065, -0.011, 14.318], [-4.055, 1.315, 14.318], [-8.342, 2.997, 14.275], [-6.325, -0.01, 14.346], [-10.411, 1.487, 14.271], [-2.022, 0.813, 13.07], [-12.506, 2.275, 13.151], [-4.211, 3.69, 13.078], [-8.337, 0.75, 13.097], [-6.232, 2.22, 13.17], [-10.403, 3.736, 13.092], [-2.082, 3.0, 11.873], [-12.489, 4.5, 11.873], [-4.163, 1.5, 11.873], [-8.326, 3.0, 11.873], [-6.245, 0.0, 11.873], [-10.408, 1.5, 11.873], [-2.082, 0.75, 10.611], [-12.489, 2.25, 10.611], [-4.163, 3.75, 10.611], [-8.326, 0.75, 10.611], [-6.245, 2.25, 10.611], [-10.408, 3.75, 10.611], [-2.082, 3.0, 9.408], [-12.489, 4.5, 9.408], [-4.163, 1.5, 9.408], [-8.326, 3.0, 9.408], [-6.245, 0.0, 9.408], [-10.408, 1.5, 9.408], [-2.082, 0.75, 8.089], [-12.489, 2.25, 8.089], [-4.163, 3.75, 8.089], [-8.326, 0.75, 8.089], [-6.245, 2.25, 8.089], [-10.408, 3.75, 8.089], [-2.082, 3.0, 7.0], [-12.489, 0.0, 7.0], [-4.163, 1.5, 7.0], [-8.326, 3.0, 7.0], [-6.245, 0.0, 7.0], [-10.408, 1.5, 7.0]]}, "structure_after_dft": {"cell_A": [[0.0, 4.5, 0.0], [-12.489, 0.0, 0.0], [0.0, 0.0, 26.433]], "symbols": ["Sn", "Sn", "Se", "Se", "Sn", "Sn", "Se", "Se", "Sn", "Sn", "Se", "Se", "Cu", "Cu", "Cu", "Cu", "Cu", "Cu", "Cu", "Cu", "Cu", "Cu", "Cu", "Cu", "Cu", "Cu", "Cu", "Cu", "Cu", "Cu", "Cu", "Cu", "Cu", "Cu", "Cu", "Cu", "Cu", "Cu", "Cu", "Cu", "Cu", "Cu", "Cu", "Cu", "Cu", "Cu", "Cu", "Cu", "Cu", "Cu", "Cu", "Cu", "Cu", "Cu"], "positions_A": [[-13.502, 1.894, 16.198], [-11.58, 4.345, 19.402], [-13.567, 2.481, 18.947], [-11.333, 4.679, 16.608], [-9.42, 2.36, 16.587], [-7.186, 4.333, 19.452], [-9.415, 2.544, 19.271], [-7.449, 4.829, 16.72], [-5.715, 2.434, 15.972], [-3.207, 4.294, 19.047], [-5.222, 2.47, 18.929], [-3.104, 4.576, 16.243], [-2.167, 3.197, 14.324], [0.075, -0.047, 14.322], [-4.071, 1.349, 14.313], [-8.349, 2.976, 14.267], [-6.349, 0.019, 14.331], [-10.405, 1.476, 14.261], [-2.027, 0.812, 13.08], [-12.507, 2.256, 13.157], [-4.21, 3.701, 13.079], [-8.343, 0.738, 13.087], [-6.237, 2.233, 13.165], [-10.406, 3.732, 13.09], [-2.082, 3.0, 11.872], [-12.489, 4.5, 11.872], [-4.163, 1.5, 11.872], [-8.326, 3.0, 11.872], [-6.245, 0.0, 11.872], [-10.408, 1.5, 11.872], [-2.082, 0.75, 10.621], [-12.489, 2.25, 10.621], [-4.163, 3.75, 10.621], [-8.326, 0.75, 10.621], [-6.245, 2.25, 10.621], [-10.408, 3.75, 10.621], [-2.082, 3.0, 9.415], [-12.489, 4.5, 9.415], [-4.163, 1.5, 9.415], [-8.326, 3.0, 9.415], [-6.245, 0.0, 9.415], [-10.408, 1.5, 9.415], [-2.082, 0.75, 8.108], [-12.489, 2.25, 8.108], [-4.163, 3.75, 8.108], [-8.326, 0.75, 8.108], [-6.245, 2.25, 8.108], [-10.408, 3.75, 8.108], [-2.082, 3.0, 7.016], [-12.489, 0.0, 7.016], [-4.163, 1.5, 7.016], [-8.326, 3.0, 7.016], [-6.245, 0.0, 7.016], [-10.408, 1.5, 7.016]]}}, {"contact_thickness": "8 planes", "contact_strains": [0.0319, 0.0125], "area_A2": 56.21, "weight": 0.5, "values": {"electron_barrier_eV": 0.502, "hole_barrier_eV": 1.043, "work_function_of_slab_underside_eV": 4.395, "vacuum_level_change_on_adding_sheet_eV": -0.39, "rigid_work_of_separation_J_per_m2": 1.485, "spacing_between_outer_planes_A": 1.961}, "largest_force_eV_per_A": 0.036, "structure_from_learned_potential": {"cell_A": [[0.0, 4.5, 0.0], [-12.489, 0.0, 0.0], [0.0, 0.0, 27.688]], "symbols": ["Sn", "Sn", "Se", "Se", "Sn", "Sn", "Se", "Se", "Sn", "Sn", "Se", "Se", "Cu", "Cu", "Cu", "Cu", "Cu", "Cu", "Cu", "Cu", "Cu", "Cu", "Cu", "Cu", "Cu", "Cu", "Cu", "Cu", "Cu", "Cu", "Cu", "Cu", "Cu", "Cu", "Cu", "Cu", "Cu", "Cu", "Cu", "Cu", "Cu", "Cu", "Cu", "Cu", "Cu", "Cu", "Cu", "Cu", "Cu", "Cu", "Cu", "Cu", "Cu", "Cu", "Cu", "Cu", "Cu", "Cu", "Cu", "Cu"], "positions_A": [[-15.995, 3.947, 17.302], [-13.597, 5.86, 20.359], [-15.631, 4.005, 20.247], [-13.501, 6.087, 17.572], [-11.426, 3.454, 17.502], [-9.487, 5.883, 20.636], [-11.474, 4.012, 20.295], [-9.246, 6.188, 17.848], [-7.31, 3.864, 17.834], [-5.098, 5.892, 20.688], [-7.308, 4.063, 20.52], [-5.336, 6.318, 17.953], [-1.974, 2.819, 15.57], [-0.076, 0.198, 15.563], [-4.243, 1.492, 15.6], [-8.328, 2.984, 15.529], [-6.26, -0.007, 15.518], [-10.343, 1.489, 15.572], [-2.13, 0.691, 14.328], [-12.428, 2.318, 14.32], [-4.149, 3.72, 14.418], [-8.323, 0.734, 14.341], [-6.255, 2.248, 14.346], [-10.422, 3.776, 14.399], [-2.082, 3.0, 13.122], [-12.489, 4.5, 13.122], [-4.163, 1.5, 13.122], [-8.326, 3.0, 13.122], [-6.245, 0.0, 13.122], [-10.408, 1.5, 13.122], [-2.082, 0.75, 11.866], [-12.489, 2.25, 11.866], [-4.163, 3.75, 11.866], [-8.326, 0.75, 11.866], [-6.245, 2.25, 11.866], [-10.408, 3.75, 11.866], [-2.082, 3.0, 10.633], [-12.489, 4.5, 10.633], [-4.163, 1.5, 10.633], [-8.326, 3.0, 10.633], [-6.245, 0.0, 10.633], [-10.408, 1.5, 10.633], [-2.082, 0.75, 9.403], [-12.489, 2.25, 9.403], [-4.163, 3.75, 9.403], [-8.326, 0.75, 9.403], [-6.245, 2.25, 9.403], [-10.408, 3.75, 9.403], [-2.082, 3.0, 8.1], [-12.489, 0.0, 8.1], [-4.163, 1.5, 8.1], [-8.326, 3.0, 8.1], [-6.245, 0.0, 8.1], [-10.408, 1.5, 8.1], [-2.082, 0.75, 7.0], [-12.489, 2.25, 7.0], [-4.163, 3.75, 7.0], [-8.326, 0.75, 7.0], [-6.245, 2.25, 7.0], [-10.408, 3.75, 7.0]]}, "structure_after_dft": {"cell_A": [[0.0, 4.5, 0.0], [-12.489, 0.0, 0.0], [0.0, 0.0, 27.688]], "symbols": ["Sn", "Sn", "Se", "Se", "Sn", "Sn", "Se", "Se", "Sn", "Sn", "Se", "Se", "Cu", "Cu", "Cu", "Cu", "Cu", "Cu", "Cu", "Cu", "Cu", "Cu", "Cu", "Cu", "Cu", "Cu", "Cu", "Cu", "Cu", "Cu", "Cu", "Cu", "Cu", "Cu", "Cu", "Cu", "Cu", "Cu", "Cu", "Cu", "Cu", "Cu", "Cu", "Cu", "Cu", "Cu", "Cu", "Cu", "Cu", "Cu", "Cu", "Cu", "Cu", "Cu", "Cu", "Cu", "Cu", "Cu", "Cu", "Cu"], "positions_A": [[-16.102, 3.935, 17.229], [-13.599, 5.819, 20.267], [-15.62, 3.998, 20.215], [-13.484, 6.101, 17.456], [-11.398, 3.437, 17.449], [-9.482, 5.872, 20.636], [-11.472, 4.008, 20.213], [-9.229, 6.204, 17.836], [-7.325, 3.878, 17.815], [-5.085, 5.862, 20.699], [-7.318, 4.073, 20.491], [-5.342, 6.351, 17.963], [-1.992, 2.855, 15.543], [-0.081, 0.191, 15.555], [-4.272, 1.511, 15.571], [-8.32, 2.973, 15.495], [-6.273, -0.038, 15.498], [-10.334, 1.462, 15.557], [-2.133, 0.7, 14.33], [-12.431, 2.315, 14.33], [-4.156, 3.727, 14.418], [-8.325, 0.732, 14.341], [-6.264, 2.228, 14.338], [-10.424, 3.76, 14.412], [-2.082, 3.0, 13.112], [-12.489, 4.5, 13.112], [-4.163, 1.5, 13.112], [-8.326, 3.0, 13.112], [-6.245, 0.0, 13.112], [-10.408, 1.5, 13.112], [-2.082, 0.75, 11.874], [-12.489, 2.25, 11.874], [-4.163, 3.75, 11.874], [-8.326, 0.75, 11.874], [-6.245, 2.25, 11.874], [-10.408, 3.75, 11.874], [-2.082, 3.0, 10.645], [-12.489, 4.5, 10.645], [-4.163, 1.5, 10.645], [-8.326, 3.0, 10.645], [-6.245, 0.0, 10.645], [-10.408, 1.5, 10.645], [-2.082, 0.75, 9.422], [-12.489, 2.25, 9.422], [-4.163, 3.75, 9.422], [-8.326, 0.75, 9.422], [-6.245, 2.25, 9.422], [-10.408, 3.75, 9.422], [-2.082, 3.0, 8.126], [-12.489, 0.0, 8.126], [-4.163, 1.5, 8.126], [-8.326, 3.0, 8.126], [-6.245, 0.0, 8.126], [-10.408, 1.5, 8.126], [-2.082, 0.75, 7.033], [-12.489, 2.25, 7.033], [-4.163, 3.75, 7.033], [-8.326, 0.75, 7.033], [-6.245, 2.25, 7.033], [-10.408, 3.75, 7.033]]}}], "notes_on_the_results": {"notes": ["in the first cell, the atoms of the sheet's lowest plane differ in height by 0.6 Å, so the barriers are means over unlike places", "in the second cell, the atoms of the sheet's lowest plane differ in height by 0.6 Å, so the barriers are means over unlike places", "a bond in the sheet has changed by over 10%, so the barriers only say where the free sheet's edges would lie"]}, "run_times": ["starting structure from the learned potential PET-MAD, 2 runs (54 to 60 atoms): 83 to 84 s each on 16 vCPUs (AMD EPYC).", "r²SCAN+rVV10 relaxation in our DFT code, 2 runs (54 to 60 atoms): 183 to 534 s each on 16 vCPUs (AMD EPYC, Intel Xeon).", "r²SCAN+rVV10 single point in our DFT code, 2 runs (54 to 60 atoms): 205 to 428 s each on 16 vCPUs (AMD EPYC, Intel Xeon).", "r²SCAN+rVV10 single points on the whole and its two parts in our DFT code, 2 runs (54 to 60 atoms): 218 to 265 s each on 16 vCPUs (AMD EPYC)."]}